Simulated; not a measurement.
{"formula": "Nb5B2P", "space_group": "I4/mcm", "property": "orbital make-up of the electronic states", "method": {"name": "r²SCAN, with Löwdin's projections of the states", "program": "our DFT code", "known_error": "In our tests on 61 crystals, our DFT code and VASP agreed within 0.05 eV on a centre and 1 point on a share nine times in ten, but another choice of orbitals often changes a share by 10 to 60% of itself, and typically moves a centre by 0.1 eV, or by 0.3 for an early metal's d and 0.7 for a metal's p."}, "notes": ["Our DFT code projects the states on free atoms' orbitals, made orthogonal by Löwdin's method, and our own script averages over energy, so counts and shares are approximate.", "A shell's centre is the mean energy of the middle 80% of its filled states, over all its element's atoms, and its marks are the means around their 10% and 90% points. Its count includes its share of the bonds, so a formally empty shell has one too.", "Energies are from the Fermi level, and states are counted down to −17 eV. A shell may have gaps between its marks, so its centre is a mean and needn't be a level. Weight in a distant band can pull a mark far out, and the centre too.", "Densities of states are of both spins, and are converged to about 5%, except beside narrow peaks and in dips. Those at the Fermi level are averaged over about 0.1 eV, so beside a steep edge they take in its tail.", "The rest of the states lies in shells that aren't named, such as most elements' outer s, or in no orbital, as between the atoms. Most metals' empty p shells aren't projected on, so their neighbours' counts and shares take in part of that weight."], "structure": {"cell": {"a": 6.203, "c": 11.533}, "sites": [["Nb", "4c", 0, 0, 0], ["Nb", "16l", 0.1685, 0.6685, 0.1401], ["B", "8h", 0.3868, 0.8868, 0], ["P", "4a", 0, 0, 0.25]], "relaxed_in": "r²SCAN", "starting_structure": "a calculated one from the Open Quantum Materials Database"}, "values": {"filled_shells": {"Nb 4d": {"electrons_per_atom": 4.2, "centre_eV": -2.68, "lower_mark_eV": -6.3, "upper_mark_eV": -0.9}, "B 2p": {"electrons_per_atom": 2.5, "centre_eV": -3.48, "lower_mark_eV": -6.4, "upper_mark_eV": -1.5}, "P 3p": {"electrons_per_atom": 3.5, "centre_eV": -4.97, "lower_mark_eV": -6.1, "upper_mark_eV": -2.8}}, "states_at_the_fermi_level_per_eV_per_atom": 0.21, "mean_states_per_eV_per_atom_in_ranges_from_the_fermi_level": {"−1.5 to 0 eV": 0.5, "−0.3 to 0 eV": 0.16, "0 to 0.3 eV": 0.31, "0 to 1.5 eV": 0.45}, "shares_at_the_fermi_level_percent": {"Nb 4d": 89, "B 2p": 5, "P 3p": 1, "the rest": 5}, "states_at_the_fermi_level_per_eV_per_atom_of_its_element": {"Nb 4d": 0.3, "B 2p": 0.043, "P 3p": 0.021}}, "ground_state": {"method": "r²SCAN", "program": "our DFT code", "energy_above_hull_meV_per_atom": 0, "magnetic_order": "none"}, "notes_on_the_results": {"notes": ["Within 1.5 eV of the Fermi level the density of states, per eV and atom and averaged over about 0.1 eV, is highest (0.97) at the lower end of that range. Within 1.5 eV of the Fermi level it is lowest (0.15) at −0.20 eV."]}, "run_times": {"this_property": ["Our DFT code, r²SCAN single point with density of states (16 atoms, 7×7×7 k-mesh, 12×12×12 k-mesh for the density of states): 24 s on 16 vCPUs (AMD EPYC)."]}}